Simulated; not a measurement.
{"material": "amorphous SiO₂/largely crystalline HfO₂ with an oxide layer of 75% Mo and 25% Sc", "family": "dipole layers between amorphous silica and largely crystalline hafnia", "design": {"dopant": "Sc", "codopant": "Mo", "share": 75}, "added_cations_1e14_per_cm2": {"Mo": 5.44, "Sc": 1.81}, "method": "Learned potentials made this structure. NEP89 quenched the two films, and PET-MAD relaxed them, and then, with every mass set to 25 u, melted the middle of the stack at 5000 K, held it at 3200 K for 4.5 ps, cooled it to 1400 K in 9 ps and then to 100 K, and relaxed it. r²SCAN at 500 eV (PAW, Γ point, dipole correction) then relaxed it for up to 12 steps, towards 0.12 eV/Å. Atoms tagged 0 stayed where the potentials put them, and those tagged 2 moved as one body. The undoped stacks' and crystalline oxides' values were calculated beforehand in the DFT code, with the same PAW files. A threshold shift is the vacuum step of a blank, which is the same stack with a layer of HfO₂, less this stack's.", "check_against_measurements": "This method missed its check: for six elements, differences between mean shifts were 0.32 V off, where 0.25 was allowed and predicting no change gives 0.44. That supports a large change's direction, and not its size. The other quantities are unchecked. No measured shift was compared for Mo. Measured with Sc alone, in other stacks: −0.05 V for a whole film of its oxide, with fixed charge taken out (Adachi et al., ECS Transactions 11(4), 157, 2007).", "limits": "There is no silicon channel, gate metal or fixed charge, and the layer was put at the interface by hand. The potentials have no explicit long-range electrostatics. PET-MAD's energies favour large dipoles more than r²SCAN's do, so it probably exaggerates differences between layers. The slab's free faces can set its gap. The melt's height is fixed by an assumed volume for each oxide, which the added thickness mostly repeats.", "note": "This is one small glass. Its step scatters from glass to glass by 0.6 to 1.2 V, depending on the layer, so only the mean of many is a prediction. A state's shares are as the DFT code divides it among the atoms, and another division would give other shares.", "zero_of_the_shifts": "The blank only adds HfO₂ to HfO₂, which should shift nothing, yet its vacuum step lies 0.26 ± 0.05 V from that of the stack with no layer, for an unknown cause. So the zero of these shifts is unsure by about that much, and those from the blank were mostly more negative than the measured ones. This layer's mean shift is negative from the blank and positive from the stack with no layer, so the calculation doesn't show which way it moves a threshold.", "threshold_shift_of_all_cells_V": {"mean": -0.142, "standard_error": 0.07, "cells": 127, "mean_from_the_stack_with_no_layer": 0.121}, "r2SCAN": {"vacuum_step_hafnia_less_silica_eV": -1.275, "slab_gap_eV": 2.651, "highest_filled_state_shares": {"Si": 0.0, "O": 0.93, "Hf": 0.03, "Mo": 0.0, "Sc": 0.03}, "lowest_empty_state_shares": {"Si": 0.0, "O": 0.37, "Hf": 0.04, "Mo": 0.59, "Sc": 0.0}, "threshold_shift_V": -0.129, "largest_force_left_eV_per_angstrom": 0.187, "dopants": {"Mo": {"effective_coordination_number": 4.25, "oxygen_bond_angstrom": 1.808, "share_of_its_oxygens_on_Si": 0.08, "share_of_its_oxygens_on_Hf": 0.54}, "Sc": {"effective_coordination_number": 4.81, "oxygen_bond_angstrom": 2.069, "share_of_its_oxygens_on_Si": 0.0, "share_of_its_oxygens_on_Hf": 0.7}}, "Si_O_Si_bridges": 47, "oxygens_on_one_Si": 2, "O_O_bonds": 0}, "structure_from_the_learned_potentials": {"cell_angstrom": [10.5, 10.5, 30.0], "elements": "Si O Si O O Si Si O Si O O O O Si O Si O O O O Si O Si O O Si Si Si O O O O Si O O Si O O O Si O O O Si O Si O O O O O O O Si Si O O O O O O O Si Si Si O Si O O Si O O O Hf O O O Hf Hf O Hf O O O O O O O O O O Hf O O O Hf O O O Hf O O O O O Hf O O O Hf O Hf O Hf Hf O Hf O O O O O Hf Hf O Hf Hf O O O Hf O Hf Hf O O Hf O O O Hf O Hf Hf O O O O O Mo Sc O Mo O Mo Mo O O Mo O O Mo O O O O O O O O O O Sc", "tags": "00001100011011111111101000011110101011010100110101001100111000000000110012211121221212212221111111212211222122122122121112221111221221122122211111111111111111111111111111111", "positions_angstrom": [[4.75, 7.036, 8.557], [2.42, 5.132, 5.811], [0.911, 1.338, 6.076], [9.968, 1.146, 5.307], [8.174, 0.729, 11.969], [7.251, 5.581, 9.182], [4.015, 5.354, 6.189], [6.361, 6.863, 8.767], [9.177, 10.267, 5.74], [10.211, 8.089, 9.828], [5.512, 0.781, 11.789], [8.077, 5.046, 7.91], [1.785, 3.998, 12.358], [4.14, 0.768, 10.913], [6.18, 4.62, 9.979], [10.07, 8.28, 11.45], [2.974, 4.502, 10.14], [8.765, 7.492, 12.048], [4.506, 0.832, 9.325], [2.141, 8.556, 9.582], [1.611, 4.683, 9.289], [4.184, 5.686, 7.798], [3.217, 8.328, 10.803], [8.884, 2.545, 8.022], [4.571, 6.675, 5.401], [6.017, 2.934, 6.164], [1.333, 4.062, 6.405], [6.896, 1.445, 11.311], [0.669, 7.476, 12.358], [9.288, 2.02, 14.929], [3.466, 9.86, 11.263], [9.097, 10.41, 7.38], [0.267, 3.748, 11.757], [2.568, 8.235, 5.42], [3.249, 2.066, 11.307], [8.727, 3.839, 7.048], [10.276, 9.839, 11.872], [7.008, 1.276, 9.692], [7.56, 3.459, 5.959], [8.51, 5.893, 11.824], [10.188, 4.301, 6.411], [6.919, 2.966, 11.82], [1.618, 2.688, 5.57], [0.97, 7.788, 8.773], [1.284, 6.206, 8.889], [9.707, 0.793, 11.423], [4.386, 8.223, 7.497], [10.374, 2.171, 11.975], [6.209, 0.022, 7.416], [9.784, 0.797, 9.813], [0.701, 8.116, 7.238], [10.209, 9.089, 5.219], [0.399, 4.022, 10.152], [3.169, 3.684, 11.527], [6.171, 10.5, 5.786], [0.667, 1.459, 7.676], [8.459, 5.809, 10.216], [4.589, 4.22, 12.131], [4.34, 7.458, 10.04], [5.818, 1.536, 5.324], [7.659, 10.104, 5.21], [1.819, 3.884, 7.926], [4.148, 8.184, 5.874], [5.887, 1.155, 8.525], [1.2, 8.951, 5.934], [4.926, 4.071, 5.771], [9.696, 1.158, 8.266], [5.078, 9.391, 5.284], [9.668, 4.828, 12.33], [6.121, 4.352, 11.589], [1.77, 10.483, 5.946], [5.759, 2.565, 7.734], [2.526, 5.098, 16.838], [4.354, 2.524, 24.366], [0.354, 9.528, 22.778], [3.818, 9.558, 19.223], [1.523, 4.375, 21.137], [5.241, 9.538, 20.69], [7.02, 7.774, 23.263], [4.198, 4.25, 20.958], [4.357, 6.023, 24.365], [3.211, 0.775, 24.788], [9.477, 0.696, 20.777], [5.653, 7.773, 24.735], [1.936, 8.81, 14.465], [0.356, 6.026, 22.777], [5.605, 9.527, 22.779], [0.388, 7.789, 17.217], [0.402, 4.274, 24.732], [8.13, 2.524, 22.974], [8.133, 6.025, 22.972], [2.7, 4.275, 19.488], [6.699, 7.78, 21.178], [9.229, 9.38, 19.048], [6.782, 4.113, 20.893], [5.23, 6.023, 20.674], [7.133, 7.62, 14.687], [1.481, 0.721, 21.119], [8.461, 4.275, 24.785], [0.15, 6.085, 20.631], [5.602, 2.526, 22.779], [3.213, 7.776, 24.787], [9.517, 4.406, 20.86], [1.5, 7.782, 20.979], [0.351, 2.524, 22.775], [9.606, 2.524, 24.362], [3.21, 4.275, 24.79], [6.693, 9.494, 19.299], [5.652, 4.274, 24.735], [9.609, 9.524, 24.366], [6.71, 0.857, 21.133], [9.606, 6.024, 24.363], [0.404, 0.776, 24.734], [0.42, 5.879, 16.909], [1.769, 4.275, 23.262], [2.883, 9.526, 22.975], [2.691, 0.802, 19.365], [5.605, 6.024, 22.778], [1.033, 6.263, 14.887], [8.647, 0.741, 17.453], [5.759, 5.856, 16.449], [8.463, 0.777, 24.79], [4.356, 9.525, 24.364], [7.019, 0.775, 23.264], [9.444, 7.738, 20.891], [0.159, 9.506, 20.644], [7.9, 7.797, 19.535], [8.704, 2.649, 19.542], [2.88, 2.526, 22.977], [2.884, 6.024, 22.975], [5.307, 2.46, 20.644], [5.653, 0.776, 24.737], [1.769, 0.774, 23.26], [10.231, 9.676, 17.238], [7.588, 7.901, 17.4], [8.131, 9.525, 22.982], [1.771, 7.775, 23.261], [4.202, 7.739, 20.859], [8.462, 7.772, 24.789], [0.404, 7.776, 24.733], [7.019, 4.275, 23.261], [1.268, 5.809, 18.931], [7.957, 0.673, 19.358], [10.473, 2.521, 20.694], [3.891, 2.642, 19.072], [9.227, 9.54, 15.565], [6.089, 0.972, 16.077], [7.028, 5.464, 12.379], [3.606, 6.476, 14.68], [8.047, 4.49, 19.409], [2.843, 7.825, 19.312], [1.352, 2.557, 19.245], [5.04, 1.848, 17.228], [4.756, 3.381, 16.535], [1.912, 7.323, 13.717], [0.282, 2.364, 15.87], [1.508, 2.767, 14.791], [3.528, 7.677, 17.111], [7.402, 6.744, 16.097], [6.74, 6.054, 19.329], [6.195, 1.804, 18.786], [3.903, 6.159, 16.396], [3.546, 0.909, 17.311], [0.021, 3.798, 16.936], [1.28, 9.769, 18.956], [8.967, 5.887, 16.008], [0.814, 0.849, 16.71], [7.606, 4.061, 17.84], [9.186, 5.988, 18.96], [3.897, 5.934, 19.056], [4.131, 0.837, 20.893], [3.102, 7.478, 12.187], [8.065, 0.549, 15.594]]}, "structure_after_r2SCAN": {"cell_angstrom": [10.5, 10.5, 30.0], "elements": "Si O Si O O Si Si O Si O O O O Si O Si O O O O Si O Si O O Si Si Si O O O O Si O O Si O O O Si O O O Si O Si O O O O O O O Si Si O O O O O O O Si Si Si O Si O O Si O O O Hf O O O Hf Hf O Hf O O O O O O O O O O Hf O O O Hf O O O Hf O O O O O Hf O O O Hf O Hf O Hf Hf O Hf O O O O O Hf Hf O Hf Hf O O O Hf O Hf Hf O O Hf O O O Hf O Hf Hf O O O O O Mo Sc O Mo O Mo Mo O O Mo O O Mo O O O O O O O O O O Sc", "tags": "00001100011011111111101000011110101011010100110101001100111000000000110012211121221212212221111111212211222122122122121112221111221221122122211111111111111111111111111111111", "positions_angstrom": [[4.75, 7.036, 8.557], [2.42, 5.132, 5.811], [0.911, 1.338, 6.076], [9.968, 1.146, 5.307], [8.184, 0.789, 11.992], [7.258, 5.586, 9.183], [4.015, 5.354, 6.189], [6.361, 6.863, 8.767], [9.177, 10.267, 5.74], [10.175, 8.127, 9.755], [5.522, 0.757, 11.768], [8.077, 5.046, 7.91], [1.805, 4.009, 12.334], [4.141, 0.79, 10.902], [6.201, 4.623, 9.996], [10.078, 8.29, 11.382], [2.991, 4.534, 10.127], [8.812, 7.493, 12.046], [4.508, 0.839, 9.317], [2.134, 8.558, 9.58], [1.621, 4.691, 9.284], [4.184, 5.686, 7.798], [3.232, 8.366, 10.782], [8.884, 2.545, 8.022], [4.571, 6.675, 5.401], [6.017, 2.934, 6.164], [1.333, 4.062, 6.405], [6.894, 1.452, 11.299], [0.767, 7.468, 12.113], [9.212, 2.794, 14.663], [3.418, 9.909, 11.235], [9.097, 10.41, 7.38], [0.291, 3.75, 11.744], [2.568, 8.235, 5.42], [3.296, 2.112, 11.295], [8.727, 3.839, 7.048], [10.27, 9.841, 11.84], [7.014, 1.29, 9.686], [7.56, 3.459, 5.959], [8.544, 5.901, 11.819], [10.188, 4.301, 6.411], [6.881, 2.962, 11.85], [1.618, 2.688, 5.57], [0.97, 7.788, 8.773], [1.28, 6.209, 8.885], [9.718, 0.804, 11.425], [4.386, 8.223, 7.497], [10.414, 2.17, 11.969], [6.209, 0.022, 7.416], [9.767, 0.816, 9.816], [0.701, 8.116, 7.238], [10.209, 9.089, 5.219], [0.415, 4.019, 10.14], [3.193, 3.725, 11.516], [6.171, 10.5, 5.786], [0.667, 1.459, 7.676], [8.467, 5.824, 10.212], [4.598, 4.276, 12.136], [4.352, 7.497, 10.022], [5.818, 1.536, 5.324], [7.659, 10.104, 5.21], [1.819, 3.884, 7.926], [4.148, 8.184, 5.874], [5.887, 1.155, 8.525], [1.2, 8.951, 5.934], [4.926, 4.071, 5.771], [9.696, 1.158, 8.266], [5.078, 9.391, 5.284], [9.694, 4.827, 12.309], [6.133, 4.377, 11.606], [1.77, 10.483, 5.946], [5.759, 2.565, 7.734], [2.239, 5.431, 16.79], [4.14, 3.159, 23.914], [0.14, 10.163, 22.326], [3.664, 10.203, 18.706], [1.291, 4.99, 20.682], [5.034, 10.124, 20.218], [6.806, 8.409, 22.812], [3.978, 4.881, 20.544], [4.142, 6.658, 23.913], [2.997, 1.41, 24.336], [9.282, 1.347, 20.354], [5.439, 8.407, 24.284], [1.875, 9.002, 14.225], [0.142, 6.661, 22.326], [5.39, 10.162, 22.328], [0.07, 8.407, 16.75], [0.187, 4.909, 24.281], [7.916, 3.159, 22.523], [7.918, 6.659, 22.521], [2.494, 4.881, 19.023], [6.475, 8.426, 20.716], [9.044, 10.068, 18.643], [6.57, 4.736, 20.391], [5.072, 6.611, 20.197], [6.971, 8.224, 14.23], [1.29, 1.345, 20.653], [8.246, 4.909, 24.334], [-0.041, 6.735, 20.231], [5.387, 3.16, 22.327], [2.998, 8.41, 24.335], [9.295, 5.047, 20.416], [1.29, 8.437, 20.614], [0.137, 3.158, 22.323], [9.391, 3.158, 23.911], [2.995, 4.91, 24.339], [6.502, 10.126, 18.849], [5.437, 4.908, 24.283], [9.394, 10.158, 23.914], [6.504, 1.501, 20.672], [9.391, 6.658, 23.911], [0.19, 1.41, 24.283], [0.134, 6.473, 16.667], [1.555, 4.909, 22.81], [2.668, 10.16, 22.524], [2.5, 1.395, 18.909], [5.39, 6.659, 22.326], [0.835, 6.521, 14.718], [8.335, 1.349, 16.981], [5.634, 6.661, 16.204], [8.248, 1.411, 24.338], [4.142, 10.159, 23.913], [6.805, 1.409, 22.813], [9.229, 8.367, 20.436], [-0.037, 10.14, 20.216], [7.72, 8.458, 19.07], [8.514, 3.277, 19.088], [2.665, 3.16, 22.525], [2.669, 6.658, 22.524], [5.079, 3.079, 20.217], [5.438, 1.411, 24.285], [1.554, 1.408, 22.809], [9.913, 10.273, 16.745], [7.607, 8.661, 16.928], [7.917, 10.16, 22.53], [1.556, 8.409, 22.81], [3.984, 8.301, 20.277], [8.248, 8.406, 24.338], [0.189, 8.41, 24.282], [6.804, 4.909, 22.81], [1.185, 6.644, 18.616], [7.762, 1.31, 18.922], [10.278, 3.164, 20.252], [3.681, 3.247, 18.658], [9.069, 10.344, 14.998], [5.908, 1.969, 15.552], [7.064, 5.472, 12.387], [3.421, 6.554, 14.578], [7.883, 5.105, 18.94], [2.54, 8.522, 18.821], [1.162, 3.173, 18.811], [4.862, 2.66, 16.8], [4.546, 4.314, 16.307], [1.905, 7.459, 13.598], [0.081, 3.027, 15.794], [1.403, 3.497, 14.88], [3.135, 8.017, 16.761], [7.236, 7.434, 15.689], [6.648, 6.696, 18.907], [5.981, 2.456, 18.323], [3.724, 6.422, 16.349], [3.437, 1.646, 16.802], [-0.324, 4.422, 16.862], [1.151, 10.251, 18.569], [8.735, 6.471, 15.615], [0.583, 1.447, 16.568], [7.386, 4.68, 17.389], [9.074, 6.586, 18.465], [3.926, 6.339, 18.482], [3.924, 1.435, 20.44], [3.19, 7.528, 12.165], [7.882, 1.334, 15.066]]}, "run_times": ["melt and quench of 2 cells with the learned potential PET-MAD, 64 runs (173 atoms): 3,276 to 6,754 s each on 4 vCPUs (AMD EPYC).", "r²SCAN relaxation, 128 runs (173 atoms): 110 to 1,056 s each on 16 vCPUs (AMD EPYC, Intel Xeon).", "HSE06 single point, 4 runs (173 atoms): 512 to 878 s each on 16 vCPUs (AMD EPYC, Intel Xeon)."]}